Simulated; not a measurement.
{"formula": "Mn2FeAlO6", "space_group": "P1", "property": "electric field gradients and quadrupole couplings", "method": {"name": "r²SCAN+U (U = 1.7 eV on Mn and 2.5 eV on Fe)", "program": "dft", "known_error": "In our tests on 74 crystals, none a known magnet or with a U, 83 quadrupole couplings lay typically 10% from the measured ones, but small ones can be far off, and in four salts with nearly degenerate d orbitals Fe's Mössbauer splittings were mostly 1.6 to 3 times too large."}, "notes": ["The gradients are for atoms at rest. Vzz is the tensor's principal value of largest size. A coupling is the size of eQVzz/h, for the isotope's tabulated quadrupole moment Q (Stone, IAEA, INDC(NDS)-0833, 2021). A site's number counts its element's sites in the structure's order.", "The gradients are those of the magnetic state, whose order, uneven filling of the orbitals or slight distortion can give a site a gradient or an asymmetry that the structure's symmetry forbids. Where it makes a site's atoms differ, the largest is given. An NQR line leaves out the hyperfine field of that order, which would split it.", "The remaining notes are on the crystal's structure and ground state.", "In our tests on oxides, the gap in r²SCAN with a U missed measured ones by 0.5 eV on average, and was about as often too wide as too narrow.", "r²SCAN+U can choose the wrong magnetic order, or give one to a crystal that really has none."], "caution": "Some of these results are doubtful; see the notes after them.", "values": {"sites": {"Mn1": {"Vzz_1e21_V_per_m2": -2.95, "asymmetry": 0.45, "isotope": "55Mn", "quadrupole_coupling_size_MHz": 23.5, "highest_NQR_line_MHz": 6.81}, "Mn2": {"Vzz_1e21_V_per_m2": -3.19, "asymmetry": 0.67, "isotope": "55Mn", "quadrupole_coupling_size_MHz": 25.5, "highest_NQR_line_MHz": 7.12}, "Fe": {"Vzz_1e21_V_per_m2": 3.06, "asymmetry": 0.96}, "Al": {"Vzz_1e21_V_per_m2": 0.89, "asymmetry": 0.88, "Vzz_axis": "at 85° to its shortest bond (to O)", "isotope": "27Al", "quadrupole_coupling_size_MHz": 3.16, "highest_NQR_line_MHz": 0.853}, "O1": {"Vzz_1e21_V_per_m2": -4.94, "asymmetry": 0.75, "isotope": "17O", "quadrupole_coupling_size_MHz": 3.06, "highest_NQR_line_MHz": 0.843}, "O2": {"Vzz_1e21_V_per_m2": -5.31, "asymmetry": 0.74, "isotope": "17O", "quadrupole_coupling_size_MHz": 3.29, "highest_NQR_line_MHz": 0.908}, "O3": {"Vzz_1e21_V_per_m2": 4.12, "asymmetry": 0.86, "isotope": "17O", "quadrupole_coupling_size_MHz": 2.55, "highest_NQR_line_MHz": 0.69}, "O4": {"Vzz_1e21_V_per_m2": -4.03, "asymmetry": 0.95, "isotope": "17O", "quadrupole_coupling_size_MHz": 2.49, "highest_NQR_line_MHz": 0.665}, "O5": {"Vzz_1e21_V_per_m2": -5.73, "asymmetry": 0.67, "isotope": "17O", "quadrupole_coupling_size_MHz": 3.54, "highest_NQR_line_MHz": 0.99}, "O6": {"Vzz_1e21_V_per_m2": -5.86, "asymmetry": 0.54, "isotope": "17O", "quadrupole_coupling_size_MHz": 3.63, "highest_NQR_line_MHz": 1.04}}}, "structure": {"cell": {"a": 4.959, "b": 5.019, "c": 5.295, "alpha": 64.91, "beta": 62.47, "gamma": 60.37}, "sites": [["Mn", "1a", 0, 0, 0], ["Mn", "1a", 0.5028, 0.5009, 0.4863], ["Fe", "1a", 0.7117, 0.7158, 0.8729], ["Al", "1a", 0.1971, 0.2043, 0.3928], ["O", "1a", 0.1113, 0.4195, 0.6695], ["O", "1a", 0.2864, 0.9336, 0.1867], ["O", "1a", 0.401, 0.8108, 0.6867], ["O", "1a", 0.5812, 0.29, 0.2014], ["O", "1a", 0.8166, 0.0947, 0.6999], ["O", "1a", 0.9038, 0.5673, 0.2156]], "relaxed_in": "r²SCAN+U (U = 1.7 eV on Mn and 2.5 eV on Fe)", "starting_structure": "a calculated one from the Alexandria database"}, "ground_state": {"method": "r²SCAN+U", "program": "dft", "energy_above_hull_meV_per_atom": 50, "magnetic_order": "ferrimagnetic"}, "notes_on_the_results": {"notes": ["By Löwdin's projections, Al's p orbital along the axis of Vzz holds 0.45 electrons, and the two across it 0.46 each on average. These counts move charge from anions to cations, so they compare only between sites with like neighbours, and to about 0.03 electron. In our tests an imbalance of under 0.2 electron followed the gradient poorly.", "Where the asymmetry is near 1, Vzz's sign and axis say little.", "The remaining notes are on the crystal's structure and ground state.", "The electrons with a U may settle in several states, and this is the lowest that a search found in this cell."]}, "run_times": {"this_property": ["r²SCAN+U single point with electric field gradients (10 atoms, 448 k-points, spin-polarised): 48 s on 16 vCPUs (AMD EPYC).", "r²SCAN+U single point (10 atoms, 448 k-points, spin-polarised): 52 s on 16 vCPUs (AMD EPYC).", "Together these used 27 vCPU-minutes."]}}